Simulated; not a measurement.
{"formula": "Ag3Bi3TiS8", "space_group": "R-3m", "property": "refractive index and optical absorption", "method": {"name": "r²SCAN by independent particles, moved to HSE06's gap, without excitons, local fields, phonons or spin–orbit coupling", "program": "dft", "known_error": "In our tests on 54 crystals with direct gaps over 1.2 eV, it missed the refractive index measured below the gap by 3% on average, while Abbe numbers were about a quarter too high, and absorption near the edge was often only half the measured."}, "notes": ["If p, d or f levels of Bi form a band edge, spin–orbit coupling mixes them, which can brighten a weak or forbidden transition, though not one that parity forbids, and can shrink the spread between polarisations.", "The onsets share the error of HSE06's gap. In our tests on 56 compounds of Tl, Pb or Bi, HSE06 without spin–orbit coupling missed the measured gap by 0.5 eV on average, and was usually too wide.", "Coordinates of k are in the reciprocal axes of the conventional cell.", "The remaining notes are on the crystal's structure and ground state.", "r²SCAN puts Cu's and Ag's filled d levels too high, so such a compound's gap is typically 0.6 to 1.1 eV too narrow, and can close."], "caution": "Some of these results are doubtful; see the notes after them.", "values": {"refractive_index_at_long_wavelengths": 3.68, "electronic_permittivity": 13.5, "refractive_index_at_589_nm": 3.64, "refractive_index_at_589_nm_by_polarisation": {"across c": 3.57, "along c": 3.88}, "birefringence_at_long_wavelengths": 0.637, "birefringence_at_589_nm": 0.309, "abbe_number": null, "onset_of_direct_absorption_at_1_per_μm_eV": 1.31, "onset_above_band_gap_eV": 0.07, "onset_of_direct_absorption_at_10_per_μm_eV": 1.46, "direct_absorption_at_589_nm_per_μm": 22, "efficiency_of_an_ideal_solar_cell_0.5_μm_thick_by_direct_absorption_percent": 31.0}, "structure": {"cell": {"a": 7.88, "c": 19.103}, "sites": [["Ag", "9d", 0.5, 0, 0.5], ["Bi", "9e", 0.5, 0, 0], ["Ti", "3a", 0, 0, 0], ["S", "6c", 0, 0, 0.2455], ["S", "18h", 0.1483, 0.8517, 0.0756]], "relaxed_in": "r²SCAN", "starting_structure": "a calculated one from the Alexandria database"}, "ground_state": {"method": "r²SCAN", "program": "dft", "energy_above_hull_meV_per_atom": 30, "magnetic_order": "none"}, "notes_on_the_results": {"notes": ["Every transition is moved up by 0.59 eV, which makes the least direct gap 1.28 eV, as in HSE06. The band gap in HSE06 is 1.24 eV, and without phonons nothing is absorbed between the two.", "The transition across r²SCAN's least direct gap, at the zone-boundary point k = (0, 0.5, 1), is weak: its Kane energy 2|p|²/m is 0.34 eV, as a mean over polarisations (0.51 across c and 0.00 along c). The first transition at that point whose mean Kane energy is 1 eV or more lies 0.04 eV higher.", "Some polarisation reaches 1 per μm at 1.30 eV, and at 1.72 eV all of them do, a spread of 0.41 eV. By axis, it is first reached at 1.30 eV across c and 1.72 eV along c.", "Up to 8 eV, the mean ε₂, smoothed, has peaks of 9.9 at 1.7 eV and 21 at 3.7 eV.", "Light of 589 nm lies above the direct gap, so the index there is the real part of a complex one, which we haven't tested and which can change fast with the wavelength. The mean index rises by 0.1223 from 656 to 486 nm, for an Abbe number of 21.6, which doesn't count, since the crystal absorbs at or near those wavelengths.", "Sunlight (AM1.5G) offers 38.2 mA/cm² above the band gap of 1.24 eV, of which a film 500 nm thick on a mirror, with no reflection at its front, absorbs 35.8. With only the radiative loss of a perfect absorber with that gap, a film's efficiency would be 31.0%.", "Spin–orbit coupling, which is left out, narrows the least direct gap by 0.23 eV, and may move the onsets by as much. A solar cell's efficiency could be far from this one."]}, "run_times": {"this_property": ["HSE06 single point with band energies (15 atoms, 50 k-points, bands at 2 k-points): 33 s on 16 vCPUs (AMD EPYC).", "r²SCAN single point with independent-particle optics, 2 runs (15 atoms, 98 k-points): 20 s (1 k-point for the optics, 28 empty bands) and 8.2 min (69 empty bands) on 4 vCPUs (AMD EPYC).", "Together these used 43 vCPU-minutes."]}}